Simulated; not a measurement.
{"formula": "Cs4Mg3H10", "space_group": "Cmce", "property": "doping limits", "method": {"name": "r²SCAN supercells of the charged native defects, at one k-point, corrected for their size, and set against HSE06's band edges", "program": "VASP 6.6.1, with our DFT code for the band edges and the permittivity, and pydefect 0.10.1 for the correction", "known_error": "Where two crystals' limits differed by 0.75 eV or more, the one with the lower value had reached the higher measured carrier density in 26 of 26 p-type pairs, mostly against three oxides, and 36 of 47 n-type ones, and in wide gaps the limits can be too hopeful by 0.7 eV or more."}, "notes": ["The limits are from vacancies of Cs, Mg and H; interstitial Cs, Mg and H; the antisites Cs on H, Mg on H, Mg on Cs and H on Mg. Of the sites of H, only three were calculated. Net charges are in brackets, with any spin. With its electrons paired, each is taken at its usual charges, or, if it has none, at growing charges of both signs, up to one that is too great for it, and beyond 4 only as far as its ions' full charges lead. Unpaired electrons are tried where one of those states has a level for them. A listed state needn't be the defect's stable one anywhere in the gap, and at a high charge may include carriers that the host traps beside it. The supercell has 102 atoms, and its images lie 11.9 Å apart. There, at one mean-value k-point, away from Γ, VASP relaxed 70 defect structures with PBEsol, and then, with r²SCAN, each defect's best at each charge that it held. A relaxation stops, often at its first step in the second functional, once it is predicted to gain under 4 meV more in the first or 8 meV in the second, and that gain is counted. One that runs out of steps may have up to 50 meV left. The size correction (after Kumagai and Oba) uses a static permittivity of 7.1 to 9.8 by axis.", "A limit is the Fermi level at which the first of these native defects costs nothing, and says nothing of whether a dopant dissolves or is shallow.", "The remaining notes are on the crystal's structure and ground state.", "The measured crystal that matches it was made under high pressure, and may be only metastable at normal pressure.", "The gap in r²SCAN is typically 20 to 30% too narrow, by our tests."], "structure": {"cell": {"a": 6.236, "b": 14.729, "c": 13.708}, "sites": [["Cs", "8f", 0, 0.0464, 0.3609], ["Cs", "8f", 0, 0.2459, 0.1056], ["Mg", "4a", 0, 0, 0], ["Mg", "8f", 0, 0.1168, 0.8441], ["H", "8e", 0.25, 0.3918, 0.25], ["H", "8f", 0, 0.0235, 0.1416], ["H", "8f", 0, 0.2553, 0.3535], ["H", "16g", 0.2056, 0.0945, 0.9603]], "relaxed_in": "r²SCAN", "starting_structure": "a measured one, of the deuterated compound, from the Crystallography Open Database"}, "values": {"host_band_gap_eV": 4.27, "p_type_limit_above_valence_band_eV": 2.13, "n_type_limit_below_conduction_band_eV": 0.19, "growth_for_these_limits": "the one that needs the least gas"}, "ground_state": {"method": "r²SCAN", "program": "our DFT code", "energy_above_hull_meV_per_atom": 0, "magnetic_order": "none"}, "notes_on_the_results": {"notes": ["Aligned by the mean electrostatic potential, HSE06's valence-band top lies 0.42 eV below r²SCAN's, and its conduction-band bottom 0.11 eV above r²SCAN's, whose gap is 3.75 eV with the supercell's settings. The chemical potentials are bounded by the crystal's competing phases, calculated in our DFT code with r²SCAN at 0 K, and by H₂ at 1000 K and 1 bar, with free energies from CODATA and the NIST-JANAF tables. Any lower form of its own formula is ignored.", "p-type limit: 2.13 eV, counted from the valence-band top into the gap. With the Fermi level there, the H vacancy (+) costs nothing. This is with chemical potentials, counted from the elements at 0 K, of 0.00 eV for Cs, 0.00 eV for Mg and −0.59 eV for H, in equilibrium with elemental Cs and elemental Mg. By these energies the crystal can't form from H₂ at 1000 K and 1 bar (−0.71 eV for H), so the growth that needs the least of that gas is taken, whether or not it is the best. For p-type doping it is usually the worst.", "In that growth, with the Fermi level at the valence-band top, the formation energies, in the order in which the donors would pin it, are −2.13 eV for the H vacancy (+), −2.81 eV for interstitial Mg (2+), −2.74 eV for Cs on H (2+), −4.10 eV for Mg on H (3+), −0.99 eV for interstitial Cs (+), −1.79 eV for Mg on H (2+, spin 1/2), −0.82 eV for interstitial H (+), −0.67 eV for Mg on Cs (+), −0.50 eV for Mg on H (+), −0.29 eV for Cs on H (+, spin 1/2) and 0.73 eV for interstitial Mg (+, spin 1/2). Around the H vacancy (+), its nearest Mg (at first 1.89 Å away) moves about 0.35 Å outwards.", "n-type limit: 0.19 eV, counted from the conduction-band bottom into the gap. With the Fermi level there, the Mg vacancy (2−) costs nothing. This is in the same growth.", "In that growth, with the Fermi level at the conduction-band bottom, the formation energies, in the order in which the acceptors would pin it, are −0.39 eV for the Mg vacancy (2−), −0.02 eV for the Cs vacancy (−), 0.22 eV for interstitial H (−), 0.25 eV for the H vacancy (−), 0.90 eV for H on Mg (−), 3.55 eV for Mg on H (3−), 2.91 eV for Mg on H (2−, spin 1/2), 4.05 eV for Cs on H (2−), 2.49 eV for Mg on H (−), 2.50 eV for the Mg vacancy (−, spin 1/2) and 3.49 eV for Cs on H (−, spin 1/2). Where a defect costs more at a greater charge, by these energies it never takes that charge with the Fermi level in the gap. Around the Mg vacancy (2−), its 6 nearest H (at first 1.89 to 2.08 Å away) move about 0.4 Å outwards.", "HSE06 often falls short in a gap this wide. DD-RSH-CAM, a hybrid whose exact exchange follows the crystal's screening in r²SCAN, puts the band edges 5.6 eV apart, by our DFT code and without spin–orbit coupling. With its edges in place of HSE06's, the same defects would give a p-type limit of 2.98 eV and an n-type limit of 0.73 eV. In our tests on four oxides and nitrides, published n-type limits lay within about 0.2 eV of DD-RSH-CAM's, and three p-type ones between the two hybrids'.", "Cs on H (4+) and Cs on H (3+) are left out, since each doesn't hold that charge here, and takes electrons from the valence band or from distant atoms. Cs on H (4−) and Cs on H (3−) are left out, since each doesn't hold that charge here, and gives electrons to the conduction band or to distant atoms. Whether a defect holds a charge was tested only in PBEsol or r²SCAN, so a state that is left out might be held with the Fermi level between r²SCAN's band edge and HSE06's. A hole or an electron in a wide orbital that is made of a band's own states is taken to move with that band's edge from r²SCAN to HSE06. The formation energies above include that change, which is 0.21 eV for Cs on H (2−) and 0.11 eV for Cs on H (−, spin 1/2)."]}, "run_times": {"this_property": ["Our DFT code, r²SCAN single point (34 atoms, 16 k-points): 19 s on 4 vCPUs (Intel Xeon).", "Our DFT code, HSE06 single point with band energies (34 atoms, 12 k-points, bands at 2 k-points): 2.5 min on 16 vCPUs (AMD EPYC).", "Our DFT code, r²SCAN single point with band energies (34 atoms, 40 k-points, bands at 4 k-points): 7 s on 16 vCPUs (AMD EPYC).", "Our DFT code, r²SCAN DFPT Γ-point phonons, permittivity and Born charges with their ground state (34 atoms, 16 k-points, further k-points of its own for the field's response): 74 s on 16 vCPUs (AMD EPYC).", "pydefect, finite-size charge corrections, 92 runs: 2 to 4 s each on 4 vCPUs, summing to 3.5 min.", "Our DFT code, r²SCAN DFPT permittivity and Born charges with their ground state (34 atoms, 16 k-points, further k-points of its own for the field's response): 20 s on 16 vCPUs (AMD EPYC).", "Our DFT code, RPA@r²SCAN dielectric matrix at one q-point with its ground state (34 atoms, 3 k-points, 2,626 empty bands, 100 eV screening cutoff): 5.8 min on 16 vCPUs (Intel Xeon).", "Our DFT code, DD-RSH-CAM single point (34 atoms, 12 k-points): 1.8 min on 16 vCPUs (AMD EPYC).", "Our DFT code, DD-RSH-CAM's screened stand-in single point with band energies (34 atoms, 12 k-points, bands at 2 k-points): 4.5 min on 16 vCPUs (Intel Xeon).", "Its runs, timed or not, include those on the perfect crystal, and any on an element, but not those behind its hull of competing phases."]}}